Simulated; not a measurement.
{"formula": "Rb2Li2HfTe4", "space_group": "C222", "property": "effective masses", "method": {"name": "r²SCAN+rVV10 without spin–orbit coupling or phonons, as the bare bands' conductivity masses, averaged over each edge's carriers at 300 K", "program": "The DFT code and BoltzTraP2 26.3.1", "known_error": "In our tests against HSE06 with spin–orbit coupling, r²SCAN's mean masses were 8% off for the electrons of 12 semiconductors and 13% off for the holes of nine, which were mostly too light."}, "notes": ["A carrier's mass is the harmonic mean over directions.", "The distance to the next band is the least at one k-point, among the states within 0.1 eV of the edge.", "Spin–orbit coupling on its heavy atoms can change the masses markedly.", "Coordinates of k are in the reciprocal axes of the conventional cell.", "The remaining notes are on the crystal's structure and ground state.", "The gap in r²SCAN+rVV10 is typically 20 to 30% too narrow, by our tests."], "values": {"electron_mass_mₑ": 1.1, "electron_masses_by_direction_mₑ": {"along a": 0.7, "along c": 1.3, "along b": 1.8}, "electron_density_of_states_mass_mₑ": 1.5, "effective_density_of_conduction_states_at_300_K_per_cm3": 4.4e+19, "conduction_bottom_at": "zone-boundary point k = (0, 1, 0)", "distance_to_the_next_conduction_band_eV": 0.14, "hole_mass_mₑ": 0.71, "hole_masses_by_direction_mₑ": {"along b": 0.54, "along c": 0.77, "along a": 0.91}, "hole_density_of_states_mass_mₑ": 0.7, "effective_density_of_valence_states_at_300_K_per_cm3": 1.5e+19, "valence_top_at": "zone-boundary point k = (0, 0, 0.5)", "distance_to_the_next_valence_band_eV": 0.83}, "structure": {"cell": {"a": 6.583, "b": 14.551, "c": 6.567}, "sites": [["Rb", "4k", 0.25, 0.25, 0.2566], ["Li", "2a", 0, 0, 0], ["Li", "2c", 0.5, 0, 0.5], ["Hf", "2b", 0, 0.5, 0], ["Te", "8l", 0.2403, 0.3941, 0.7601]], "relaxed_in": "r²SCAN+rVV10", "starting_structure": "a calculated one, made by putting other elements into a structure from the Materials Project or the Crystallography Open Database and relaxing it with the learned potential PET-OMat"}, "ground_state": {"method": "r²SCAN+rVV10", "program": "dft", "energy_above_hull_meV_per_atom": 2, "magnetic_order": "none"}, "run_times": {"this_property": ["r²SCAN+rVV10 single point with band energies (9 atoms, 36 k-points, bands at 42 k-points): 34 s on 4 vCPUs (Intel Xeon).", "r²SCAN+rVV10 single point with band energies, 4 runs (9 atoms, 36 k-points): from 10 s (bands at 221 k-points) to 18 s (bands at 320 k-points) on 16 vCPUs (AMD EPYC), summing to 56 s.", "BoltzTraP2, band interpolation and Boltzmann transport (9 atoms, 5 bands, 478 irreducible k-points): 3 s on 4 vCPUs (AMD EPYC).", "Together these used 17 vCPU-minutes."]}}